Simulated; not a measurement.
{"material": "amorphous SiO₂/largely crystalline HfO₂ with an oxide layer of 50% Be and 50% Y", "family": "dipole layers between amorphous silica and largely crystalline hafnia", "design": {"dopant": "Be", "codopant": "Y", "share": 50}, "added_cations_1e14_per_cm2": {"Be": 3.63, "Y": 3.63}, "method": "Learned potentials made this structure. NEP89 quenched the two films, and PET-MAD relaxed them, and then, with every mass set to 25 u, melted the middle of the stack at 5000 K, held it at 3200 K for 4.5 ps, cooled it to 1400 K in 9 ps and then to 100 K, and relaxed it. r²SCAN at 500 eV (PAW, Γ point, dipole correction) then relaxed it for up to 12 steps, towards 0.12 eV/Å. Atoms tagged 0 stayed where the potentials put them, and those tagged 2 moved as one body. The undoped stacks' and crystalline oxides' values were calculated beforehand in the DFT code, with the same PAW files. A threshold shift is the vacuum step of a blank, which is the same stack with a layer of HfO₂, less this stack's.", "check_against_measurements": "This method missed its check: for six elements, differences between mean shifts were 0.32 V off, where 0.25 was allowed and predicting no change gives 0.44. That supports a large change's direction, and not its size. The other quantities are unchecked. No measured shift was compared for Be. Measured with Y alone, in other stacks: −0.14 V for 0.1 nm of its oxide, and −0.22 V for 0.7 nm (Zheng et al., IEEE Transactions on Electron Devices, 2022).", "limits": "There is no silicon channel, gate metal or fixed charge, and the layer was put at the interface by hand. The potentials have no explicit long-range electrostatics. PET-MAD's energies favour large dipoles more than r²SCAN's do, so it probably exaggerates differences between layers. The slab's free faces can set its gap. The melt's height is fixed by an assumed volume for each oxide, which the added thickness mostly repeats.", "note": "This is one small glass. Its step scatters from glass to glass by 0.6 to 1.2 V, depending on the layer, so only the mean of many is a prediction. A state's shares are as the DFT code divides it among the atoms, and another division would give other shares.", "zero_of_the_shifts": "The blank only adds HfO₂ to HfO₂, which should shift nothing, yet its vacuum step lies 0.26 ± 0.05 V from that of the stack with no layer, for an unknown cause. So the zero of these shifts is unsure by about that much, and those from the blank were mostly more negative than the measured ones. This layer's mean shift is negative from the blank and positive from the stack with no layer, so the calculation doesn't show which way it moves a threshold.", "threshold_shift_of_all_cells_V": {"mean": -0.148, "standard_error": 0.07, "cells": 128, "mean_from_the_stack_with_no_layer": 0.117}, "r2SCAN": {"vacuum_step_hafnia_less_silica_eV": 1.31, "slab_gap_eV": 2.229, "highest_filled_state_shares": {"O": 0.96, "Si": 0.0, "Hf": 0.04, "Y": 0.0, "Be": 0.0}, "lowest_empty_state_shares": {"O": 0.57, "Si": 0.42, "Hf": 0.0, "Y": 0.0, "Be": 0.0}, "threshold_shift_V": -2.95, "largest_force_left_eV_per_angstrom": 0.115, "dopants": {"Be": {"effective_coordination_number": 3.17, "oxygen_bond_angstrom": 1.576, "share_of_its_oxygens_on_Si": 0.69, "share_of_its_oxygens_on_Hf": 0.38}, "Y": {"effective_coordination_number": 5.26, "oxygen_bond_angstrom": 2.255, "share_of_its_oxygens_on_Si": 0.61, "share_of_its_oxygens_on_Hf": 0.44}}, "Si_O_Si_bridges": 36, "oxygens_on_one_Si": 22, "O_O_bonds": 0}, "HSE06_on_that_structure": {"vacuum_step_hafnia_less_silica_eV": 1.286, "slab_gap_eV": 3.222}, "structure_from_the_learned_potentials": {"cell_angstrom": [10.5, 10.5, 28.0], "elements": "O O Si O Si O Si O O O O Si O Si O O Si O O O O O O Si O O O O Si O O O Si Si Si O O Si O O Si O Si O O Si Si O O Si O Si Si O Si Si O O O O O O O O O O O Si O O Si Si O O Hf Hf O O O Hf Hf O O O O Hf Hf O Hf O Hf Hf O O O O O O O Hf Hf O O O O O O O O O Hf Hf O O O Hf Hf O O Hf O Hf O O O O Hf O Hf Hf O Hf Hf O O O O O Hf O Hf O O O O Y Y O Be O Be Be O Y Y Be O O O O O O", "tags": "000011001110110101010000001100001000010110110011101011110100011001001010111221221112122122212111212211112111122112121222212221112221122212121221111111111111111111", "positions_angstrom": [[2.664, 7.051, 7.228], [5.564, 3.476, 7.7], [6.219, 0.589, 6.73], [2.446, 10.055, 8.64], [9.141, 4.649, 11.327], [5.437, 5.477, 11.392], [6.163, 3.412, 6.199], [1.375, 8.033, 5.196], [8.987, 1.292, 9.985], [6.924, 6.828, 9.877], [8.555, 0.871, 12.541], [8.824, 4.387, 7.017], [6.312, 10.452, 13.53], [8.595, 5.432, 14.085], [7.292, 1.156, 7.842], [3.048, 5.948, 12.042], [5.41, 6.345, 5.706], [3.9, 6.982, 9.641], [6.736, 7.254, 5.396], [0.559, 0.918, 11.86], [0.376, 8.959, 7.447], [8.032, 5.595, 7.697], [9.531, 3.603, 8.258], [0.558, 3.048, 8.28], [3.46, 4.846, 8.278], [6.916, 9.828, 5.995], [9.143, 3.939, 14.221], [4.226, 4.167, 13.772], [0.179, 8.973, 5.849], [4.008, 6.889, 5.012], [3.392, 2.081, 8.3], [5.607, 4.732, 5.382], [2.799, 4.769, 13.178], [7.649, 8.38, 6.187], [3.836, 6.4, 8.155], [9.908, 4.815, 5.877], [5.872, 1.86, 5.733], [9.616, 1.583, 11.532], [5.21, 6.528, 7.304], [1.282, 7.893, 9.846], [8.285, 8.824, 16.521], [7.77, 8.082, 7.798], [4.3, 6.661, 11.246], [9.995, 8.089, 11.775], [9.162, 8.438, 5.55], [3.307, 0.58, 7.678], [8.012, 6.836, 8.749], [2.764, 4.745, 18.167], [10.288, 4.342, 16.925], [0.934, 4.253, 5.771], [2.347, 3.385, 12.252], [4.21, 3.451, 8.564], [7.536, 1.581, 9.381], [6.596, 2.536, 13.536], [1.478, 8.787, 8.578], [7.409, 1.134, 13.692], [0.987, 2.714, 5.15], [3.927, 3.438, 10.181], [1.383, 4.032, 7.301], [1.86, 5.415, 5.138], [4.829, 0.07, 7.426], [1.21, 3.032, 9.725], [9.686, 3.175, 11.718], [2.594, 0.757, 6.222], [7.766, 3.491, 6.218], [9.508, 7.147, 9.247], [0.278, 0.039, 5.342], [2.464, 6.873, 5.608], [6.339, 1.916, 10.292], [0.528, 1.597, 7.531], [10.402, 7.152, 10.578], [1.073, 1.298, 6.001], [4.922, 7.023, 19.344], [7.742, 7.493, 17.277], [1.056, 5.611, 17.92], [2.479, 8.665, 22.568], [1.008, 8.668, 21.174], [5.393, 1.881, 16.883], [8.979, 8.676, 20.967], [2.481, 1.663, 22.567], [0.5, 8.646, 18.196], [9.902, 8.991, 16.515], [9.944, 6.854, 18.74], [1.333, 10.417, 22.988], [2.39, 1.802, 18.111], [2.48, 5.161, 22.565], [10.396, 3.415, 21.452], [1.312, 7.942, 14.264], [7.733, 5.167, 22.552], [3.778, 6.914, 22.937], [5.143, 6.916, 21.462], [4.264, 1.689, 18.599], [3.776, 10.414, 22.942], [5.021, 3.39, 19.32], [10.452, 3.494, 19.34], [9.739, 6.469, 14.601], [8.98, 1.666, 20.97], [7.539, 5.415, 18.645], [1.011, 5.164, 21.169], [5.14, 10.416, 21.464], [4.596, 5.198, 18.601], [8.264, 1.202, 15.092], [4.172, 7.902, 16.978], [7.832, 3.357, 16.494], [3.725, 8.67, 20.982], [7.106, 5.606, 14.718], [2.76, 10.223, 14.178], [1.394, 6.839, 16.431], [4.558, 8.172, 11.8], [6.255, 8.667, 21.168], [5.144, 3.415, 21.461], [9.873, 2.799, 15.584], [0.964, 2.026, 14.679], [6.257, 1.664, 21.175], [4.47, 8.303, 14.542], [10.398, 6.916, 21.45], [2.006, 1.394, 13.154], [9.03, 6.919, 22.92], [6.587, 10.414, 22.986], [7.732, 8.667, 22.553], [8.983, 5.168, 20.967], [4.538, 9.697, 13.086], [1.333, 3.416, 22.988], [9.028, 10.418, 22.93], [3.729, 1.662, 20.981], [9.728, 1.658, 17.33], [7.374, 1.406, 17.137], [7.803, 8.587, 14.991], [7.734, 1.665, 22.557], [10.395, 10.418, 21.454], [3.777, 3.411, 22.937], [0.579, 1.674, 18.761], [8.588, 3.859, 18.381], [6.257, 5.167, 21.167], [6.588, 3.419, 22.983], [1.335, 6.913, 22.983], [2.161, 9.461, 17.356], [9.028, 3.417, 22.923], [2.699, 8.551, 15.561], [3.729, 5.162, 20.981], [3.662, 8.522, 18.786], [1.011, 1.667, 21.172], [6.589, 6.918, 22.981], [0.173, 10.29, 19.292], [8.443, 5.601, 12.47], [5.119, 2.993, 11.947], [5.896, 3.804, 15.331], [1.951, 7.4, 18.965], [6.794, 5.572, 10.678], [4.656, 10.332, 19.168], [2.372, 3.362, 10.633], [0.927, 6.438, 14.823], [5.224, 5.287, 16.736], [5.981, 7.21, 15.828], [9.78, 8.522, 13.846], [8.367, 6.654, 18.388], [1.731, 5.211, 14.252], [7.854, 4.446, 10.374], [7.5, 9.974, 17.309], [10.478, 5.547, 10.912], [7.528, 2.291, 18.847], [3.914, 1.096, 12.354]]}, "structure_after_r2SCAN": {"cell_angstrom": [10.5, 10.5, 28.0], "elements": "O O Si O Si O Si O O O O Si O Si O O Si O O O O O O Si O O O O Si O O O Si Si Si O O Si O O Si O Si O O Si Si O O Si O Si Si O Si Si O O O O O O O O O O O Si O O Si Si O O Hf Hf O O O Hf Hf O O O O Hf Hf O Hf O Hf Hf O O O O O O O Hf Hf O O O O O O O O O Hf Hf O O O Hf Hf O O Hf O Hf O O O O Hf O Hf Hf O Hf Hf O O O O O Hf O Hf O O O O Y Y O Be O Be Be O Y Y Be O O O O O O", "tags": "000011001110110101010000001100001000010110110011101011110100011001001010111221221112122122212111212211112111122112121222212221112221122212121221111111111111111111", "positions_angstrom": [[2.664, 7.051, 7.228], [5.564, 3.476, 7.7], [6.219, 0.589, 6.73], [2.446, 10.055, 8.64], [9.186, 4.57, 11.274], [5.499, 5.458, 11.348], [6.163, 3.412, 6.199], [1.375, 8.033, 5.196], [9.012, 1.178, 9.979], [7.074, 6.85, 9.946], [8.644, 0.781, 12.551], [8.824, 4.387, 7.017], [6.374, 10.372, 13.491], [8.687, 5.285, 14.056], [7.292, 1.156, 7.842], [3.104, 5.873, 12.02], [5.41, 6.345, 5.706], [3.929, 6.968, 9.635], [6.736, 7.254, 5.396], [0.628, 0.839, 11.798], [0.376, 8.959, 7.447], [8.032, 5.595, 7.697], [9.531, 3.603, 8.258], [0.558, 3.048, 8.28], [3.46, 4.846, 8.278], [6.916, 9.828, 5.995], [9.218, 3.789, 14.183], [4.307, 4.086, 13.736], [0.179, 8.973, 5.849], [4.008, 6.889, 5.012], [3.392, 2.081, 8.3], [5.607, 4.732, 5.382], [2.874, 4.681, 13.163], [7.649, 8.38, 6.187], [3.836, 6.4, 8.155], [9.908, 4.815, 5.877], [5.872, 1.86, 5.733], [9.672, 1.493, 11.52], [5.21, 6.528, 7.304], [1.318, 7.887, 9.854], [8.32, 8.728, 16.517], [7.77, 8.082, 7.798], [4.344, 6.614, 11.236], [10.002, 8.012, 11.752], [9.162, 8.438, 5.55], [3.307, 0.58, 7.678], [8.075, 6.842, 8.746], [3.084, 4.593, 18.033], [10.501, 4.174, 16.91], [0.934, 4.253, 5.771], [2.396, 3.315, 12.233], [4.21, 3.451, 8.564], [7.554, 1.48, 9.404], [6.68, 2.452, 13.439], [1.459, 8.802, 8.6], [7.47, 1.05, 13.678], [0.987, 2.714, 5.15], [3.958, 3.429, 10.172], [1.383, 4.032, 7.301], [1.86, 5.415, 5.138], [4.829, 0.07, 7.426], [1.242, 3.023, 9.705], [9.726, 3.09, 11.644], [2.594, 0.757, 6.222], [7.766, 3.491, 6.218], [9.602, 7.128, 9.164], [0.278, 0.039, 5.342], [2.464, 6.873, 5.608], [6.348, 1.802, 10.298], [0.528, 1.597, 7.531], [10.434, 7.099, 10.548], [1.073, 1.298, 6.001], [5.003, 6.755, 19.278], [7.739, 7.406, 17.259], [1.344, 5.375, 17.911], [2.565, 8.326, 22.503], [1.094, 8.329, 21.109], [5.572, 1.722, 16.903], [9.065, 8.337, 20.902], [2.567, 1.324, 22.502], [0.527, 8.336, 18.129], [9.947, 8.785, 16.459], [9.946, 6.531, 18.63], [1.419, 10.077, 22.923], [2.472, 1.552, 18.073], [2.566, 4.822, 22.5], [10.482, 3.075, 21.387], [1.354, 7.842, 14.266], [7.819, 4.827, 22.487], [3.864, 6.574, 22.872], [5.229, 6.576, 21.397], [4.338, 1.403, 18.565], [3.863, 10.075, 22.878], [5.137, 3.063, 19.281], [10.613, 3.213, 19.285], [9.81, 6.334, 14.585], [9.066, 1.326, 20.905], [7.451, 5.3, 18.606], [1.098, 4.824, 21.104], [5.227, 10.076, 21.399], [4.965, 4.924, 18.546], [8.258, 1.152, 15.096], [4.248, 7.721, 16.909], [8.022, 3.303, 16.547], [3.811, 8.33, 20.917], [7.198, 5.47, 14.661], [2.821, 10.126, 14.15], [1.481, 6.675, 16.414], [4.616, 8.124, 11.766], [6.341, 8.327, 21.103], [5.23, 3.075, 21.396], [10.008, 2.724, 15.602], [1.069, 1.953, 14.624], [6.343, 1.324, 21.11], [4.539, 8.212, 14.494], [10.484, 6.576, 21.385], [2.074, 1.282, 13.123], [9.116, 6.579, 22.855], [6.673, 10.074, 22.921], [7.818, 8.327, 22.488], [9.069, 4.828, 20.902], [4.6, 9.625, 13.074], [1.419, 3.076, 22.923], [9.114, 10.079, 22.865], [3.815, 1.323, 20.916], [9.88, 1.426, 17.211], [7.569, 1.352, 17.203], [7.834, 8.512, 14.983], [7.821, 1.325, 22.493], [10.481, 10.079, 21.39], [3.863, 3.072, 22.872], [0.654, 1.374, 18.708], [8.77, 3.886, 18.452], [6.343, 4.827, 21.102], [6.674, 3.08, 22.918], [1.421, 6.573, 22.918], [2.202, 9.217, 17.355], [9.114, 3.078, 22.858], [2.775, 8.419, 15.549], [3.815, 4.822, 20.916], [3.732, 8.237, 18.755], [1.097, 1.327, 21.108], [6.675, 6.578, 22.916], [0.217, 9.982, 19.216], [8.528, 5.499, 12.445], [5.154, 2.922, 11.94], [6.072, 3.627, 15.32], [1.992, 7.117, 18.939], [6.874, 5.561, 10.691], [4.725, 10.031, 19.098], [2.404, 3.335, 10.634], [0.992, 6.33, 14.839], [5.393, 5.128, 16.64], [6.039, 7.069, 15.741], [9.822, 8.392, 13.866], [8.336, 6.526, 18.351], [1.799, 5.126, 14.223], [7.88, 4.399, 10.34], [7.657, 9.912, 17.351], [10.506, 5.486, 10.83], [7.796, 2.293, 18.89], [3.98, 1.029, 12.333]]}, "run_times": ["melt and quench of 2 cells with the learned potential PET-MAD, 64 runs (162 atoms): 2,547 to 5,842 s each on 4 vCPUs (AMD EPYC, Intel Xeon).", "r²SCAN relaxation, 128 runs (162 atoms): 96 to 943 s each on 16 vCPUs (AMD EPYC, Intel Xeon).", "HSE06 single point, 4 runs (162 atoms): 410 to 901 s each on 16 vCPUs (AMD EPYC, Intel Xeon)."]}